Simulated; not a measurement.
{"formula": "BaZnF4", "space_group": "Cmc2_1", "property": "point defect", "of": {"defect": "K on Ba's site"}, "method": {"name": "DD-RSH-CAM supercell at one k-point, with the atoms held where r²SCAN left them after a search in PBEsol, and corrected for its size", "program": "VASP 6.6.1, with our DFT code for the band gap and the permittivities, and pydefect 0.10.1 for the correction", "known_error": "Four deep acceptors' levels were 0.4 to 1.2 eV deeper than measured."}, "notes": ["Charges from +1 to −1 were calculated, in a supercell of 48 atoms whose images lie 9.5 Å apart. There, at one mean-value k-point, away from Γ, VASP relaxed ten defect structures with PBEsol, and then, with r²SCAN, the best at each charge that the defect held. A relaxation stops, often at its first step in the second functional, once it is predicted to gain under 4 meV more in the first or 8 meV in the second, and that gain is counted. One that runs out of steps may have up to 50 meV left. The size correction (after Kumagai and Oba) uses a static permittivity of 9.7 to 16.3 by axis.", "Only the nearest neighbours are listed, so longer bonds may be left out.", "In our tests on seven alkali halides, DD-RSH-CAM's gap was within 0.45 eV of the measured one in five, and 0.8 and 1.3 eV too wide in the two fluorides. So this gap may be too wide, and levels may lie nearer one edge or both than is given.", "The remaining notes are on the crystal's structure and ground state.", "The gap of a halide in r²SCAN is typically 25 to 35% too narrow, by our tests."], "structure": {"cell": {"a": 4.212, "b": 14.497, "c": 5.823}, "sites": [["Ba", "4a", 0, 0.1463, 0], ["Zn", "4a", 0, 0.4122, 0.0375], ["F", "4a", 0, 0.0777, 0.5483], ["F", "4a", 0, 0.3012, 0.2394], ["F", "4a", 0, 0.3312, 0.767], ["F", "4a", 0, 0.4718, 0.3615]], "relaxed_in": "r²SCAN", "starting_structure": "a measured one from the Crystallography Open Database"}, "values": {"host_band_gap_eV": 11.19, "stable_charges": [0, -1], "further_charges_may_be_stable": true, "transition_levels": [{"charges": "0/-1", "above_valence_band_eV": 2.38, "below_conduction_band_eV": 8.8}]}, "ground_state": {"method": "r²SCAN", "program": "our DFT code", "energy_above_hull_meV_per_atom": 2, "magnetic_order": "none"}, "notes_on_the_results": {"notes": ["VASP then ran DD-RSH-CAM on two of the defect's structures and on the perfect cell, with the atoms held. Those are the states that were stable in r²SCAN or might become so, and the hybrid hasn't tested any other charge. The valence-band top is the perfect cell's highest level, moved by r²SCAN's step from its k-point to the true top, and the gap of 11.2 eV is DD-RSH-CAM's by our DFT code. DD-RSH-CAM's share of exact exchange falls from 100% at short range to 42% at long range, which is the inverse of the crystal's electronic permittivity, and is half way between at 0.3 Å.", "As the Fermi level rises through the gap, the defect's charge goes from 0 to −1. (0/−1) lies 2.38 eV above the valence-band top and 8.80 eV below the conduction-band bottom. No positive state was found to be stable in the gap (but no starting structure put a second hole into the first one's distortion).", "Counting from the valence-band top, the study from r²SCAN's energies, in HSE06's gap of 7.1 eV, has (0/−1) at 1.86 eV. That puts (0/−1) 5.28 eV below HSE06's conduction-band bottom. That study's energy at a charge of 0 isn't plain r²SCAN's, whose self-interaction tends to spread a carrier. The trapped hole's energy is taken from its orbital, as calculated in the same structure without that carrier.", "At a charge of −1, it has 9 F at 2.64 to 3.09 Å, where Ba had 9 F at 2.64 to 3.00 Å. At a charge of 0, with one unpaired electron and 76% of the atoms' spin on one Zn and two F, it has 9 F at 2.67 to 3.04 Å, where Ba had 9 F at 2.64 to 3.00 Å.", "With self-interaction taken out, the study in r²SCAN traps a hole 1.86 eV from the valence-band top, at a charge of 0. Methods can differ by half an eV or more on such a carrier, even on one structure."]}, "run_times": {"this_property": ["Our DFT code, r²SCAN DFPT permittivity and Born charges with their ground state (12 atoms, 48 k-points, further k-points of its own for the field's response): 9 s on 16 vCPUs (AMD EPYC).", "Our DFT code, RPA@r²SCAN dielectric matrix at one q-point with its ground state (12 atoms, 6 k-points, 742 empty bands, 150 eV screening cutoff): 25 s on 16 vCPUs (AMD EPYC).", "Our DFT code, DD-RSH-CAM single point (12 atoms, 36 k-points): 34 s on 16 vCPUs (AMD EPYC).", "Our DFT code, DD-RSH-CAM's screened stand-in single point with band energies (12 atoms, 36 k-points, bands at 3 k-points): 61 s on 16 vCPUs (AMD EPYC).", "Our DFT code, r²SCAN single point (12 atoms, 48 k-points): 11 s on 4 vCPUs (AMD EPYC).", "Our DFT code, HSE06 single point with band energies (12 atoms, 36 k-points, bands at 3 k-points): 51 s on 16 vCPUs (AMD EPYC).", "Our DFT code, r²SCAN single point with band energies (12 atoms, 135 k-points, bands at 4 k-points): 13 s on 4 vCPUs (AMD EPYC).", "Our DFT code, r²SCAN DFPT Γ-point phonons, permittivity and Born charges with their ground state (12 atoms, 48 k-points, further k-points of its own for the field's response): 24 s on 16 vCPUs (AMD EPYC).", "pydefect, finite-size charge corrections, 21 runs: 2 to 3 s each on 4 vCPUs (AMD EPYC), summing to 44 s.", "Its runs, timed or not, include those on the perfect crystal, and the semilocal search for the defect's structures."]}}